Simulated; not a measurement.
{"formula": "Ca2Cu4Zn3Al", "space_group": "P-4m2", "property": "orbital make-up of the electronic states", "method": {"name": "r²SCAN, with Löwdin's projections of the states", "program": "our DFT code", "known_error": "In our tests on 61 crystals, our DFT code and VASP agreed within 0.05 eV on a centre and 1 point on a share nine times in ten, but another choice of orbitals often changes a share by 10 to 60% of itself, and typically moves a centre by 0.1 eV, or by 0.3 for an early metal's d and 0.7 for a metal's p."}, "notes": ["Our DFT code projects the states on free atoms' orbitals, made orthogonal by Löwdin's method, and our own script averages over energy, so counts and shares are approximate.", "A shell's centre is the mean energy of the middle 80% of its filled states, over all its element's atoms, and its marks are the means around their 10% and 90% points. Its count includes its share of the bonds, so a formally empty shell has one too.", "In our tests against measurement (in arXiv:1505.05245 and arXiv:2007.11150), r²SCAN put the d states of Zn and Cd 1.6 to 3.2 eV too high.", "Energies are from the Fermi level, and states are counted down to −12 eV, or −17 for Zn 3d and Al 3p. A shell may have gaps between its marks, so its centre is a mean and needn't be a level. Weight in a distant band can pull a mark far out, and the centre too.", "Densities of states are of both spins, and are converged to about 5%, except beside narrow peaks and in dips. Those at the Fermi level are averaged over about 0.1 eV, so beside a steep edge they take in its tail.", "The empty d shell of Ca is projected on for the shares, and not for the counts.", "The d shell of Ca is wide enough to take in part of the neighbours' states, so its weight at the Fermi level can be too high."], "caution": "Some of these results are doubtful; see the notes after them.", "structure": {"cell": {"a": 4.061, "c": 10.517}, "sites": [["Ca", "2g", 0, 0.5, 0.2473], ["Cu", "1a", 0, 0, 0], ["Cu", "1b", 0.5, 0.5, 0], ["Cu", "2g", 0, 0.5, 0.6382], ["Zn", "1c", 0.5, 0.5, 0.5], ["Zn", "2g", 0, 0.5, 0.8711], ["Al", "1d", 0, 0, 0.5]], "relaxed_in": "r²SCAN", "starting_structure": "a calculated one from the Alexandria database"}, "values": {"filled_shells": {"Cu 3d": {"electrons_per_atom": 9.8, "centre_eV": -3.19, "lower_mark_eV": -3.9, "upper_mark_eV": -2.5}, "Zn 3d": {"electrons_per_atom": 10.0, "centre_eV": -7.44, "lower_mark_eV": -7.6, "upper_mark_eV": -7.3}, "Al 3p": {"electrons_per_atom": 3.1, "centre_eV": -2.78, "lower_mark_eV": -6.5, "upper_mark_eV": -0.4}}, "states_at_the_fermi_level_per_eV_per_atom": 0.5, "mean_states_per_eV_per_atom_in_ranges_from_the_fermi_level": {"−1.5 to 0 eV": 0.38, "−0.3 to 0 eV": 0.43, "0 to 0.3 eV": 0.49, "0 to 1.5 eV": 0.42}, "shares_at_the_fermi_level_percent": {"Ca 3d": 25, "Al 3p": 17, "Cu 3d": 8, "Zn 3d": 1, "the rest": 49}, "states_at_the_fermi_level_per_eV_per_atom_of_its_element": {"Ca 3d": 0.64, "Cu 3d": 0.097, "Zn 3d": 0.009, "Al 3p": 0.85}}, "ground_state": {"method": "r²SCAN", "program": "our DFT code", "energy_above_hull_meV_per_atom": 70, "magnetic_order": "none"}, "notes_on_the_results": {"notes": ["Within 1.5 eV of the Fermi level the density of states, per eV and atom and averaged over about 0.1 eV, is highest (0.50) at the Fermi level. Within 1.5 eV of the Fermi level it is lowest (0.27) at −1.45 eV.", "The rest of the states lies in shells that aren't named, such as most elements' outer s, or in no orbital, as between the atoms. At the Fermi level it is so large that the named shells are a poor description. Most metals' empty p shells aren't projected on, so their neighbours' counts and shares take in part of that weight."]}, "run_times": {"this_property": ["Our DFT code, r²SCAN single point with density of states, 2 runs (10 atoms, 324 k-points, 1,792-point k-mesh for the density of states): 28 to 29 s each on 16 vCPUs (AMD EPYC).", "Of these, the runs added for the analysis of the shells (methods run: r²SCAN) used 7.5 vCPU-minutes.", "Of these, the runs added for the analysis of the Fermi level (methods run: r²SCAN) used 7.7 vCPU-minutes.", "A calculation may also rest on runs that weren't added for it."]}}